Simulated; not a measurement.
{"series": "Core levels of the products of the adsorption of the compounds MMe3 on Ir(111), with a quarter layer of O in fcc hollows (2×2)", "what_changes": "the central atom M", "about": "These values are gathered from the members' own records, and the series may have further members that aren't given here. A pair of members is compared in the methods that have both. The methods disagree on it if two put it in opposite orders, each by more than any stated margin, and it's otherwise too close to tell if one is within that margin. Signs are counted likewise. A percentage is null where the mean size is within the margin. Agreement between methods doesn't show that they're right.", "quantities": [{"quantity": "shift of the named atom's line from the free molecule's, in eV", "methods_and_checks": ["Plane-wave PAW DFT in VASP 6.6.1, as the difference of total energies with and without a core hole, corrected on a surface for the hole's periodic images. Each functional takes the same structure, which r²SCAN+rVV10 in our DFT code relaxed, mostly from a learned potential's proposal. Each element's binding energies are tied to one measured line, so the functionals' agreement on their size shows little, and it's their changes between members that test them. The runs have a frozen core, and on our test molecules r²SCAN's 2p shifts of Al, Si, P and S were on average 6 to 7% larger than all-electron PySCF's, by up to 0.6 eV, and some metals' were off by as large a share or more. A small shift whose initial- and final-state parts nearly cancel can be off by a larger one. A member with unlike atoms of an element gives the sort that its note names. Unless the quantity names an element, that atom can be of another element from one member to the next, as the one that binds comes first. Outside metals each face has its own zero, its vacuum level, so a change of binding energy between faces includes that of their potentials, and spectra wouldn't show it as it stands. Members can differ in their site and coverage, and their own records have the known errors."], "members": [{"member": "GaMe3", "note": "2p3/2 of Ga in CH3Ga, bonded to C, and to 3 Ir of the surface; counted from free GaMe3's Ga bonded to 3 C; its sort is unchecked against measurements", "r²SCAN": -1.03, "RPBE": -1.11, "PBEsol": -0.94}, {"member": "InMe3", "note": "3d5/2 of In in CH3In, bonded to C, and to 3 Ir of the surface; counted from free InMe3's In bonded to 3 C; its sort is unchecked against measurements", "r²SCAN": -0.62, "RPBE": -0.75, "PBEsol": -0.61}], "agreement": {"margin": 0.1, "all methods": {"on_each_member's_sign": {"agree": 2, "disagree": 0}, "on_each_pair's_order": {"agree": 1, "disagree": 0}}, "RPBE against r²SCAN": {"on_each_member's_sign": {"agree": 2, "disagree": 0}, "on_each_pair's_order": {"agree": 1, "disagree": 0}, "mean_difference": -0.105, "mean_absolute_difference_as_percent_of_the_mean_size": 12.7, "mean_absolute_difference_in_changes_between_members_as_percent_of_their_mean_size": 12.2}, "PBEsol against r²SCAN": {"on_each_member's_sign": {"agree": 2, "disagree": 0}, "on_each_pair's_order": {"agree": 1, "disagree": 0}, "mean_difference": 0.05, "mean_absolute_difference_as_percent_of_the_mean_size": 6.1, "mean_absolute_difference_in_changes_between_members_as_percent_of_their_mean_size": 19.5}}}, {"quantity": "C 1s binding energy from the Fermi level, in eV", "methods_and_checks": ["Plane-wave PAW DFT in VASP 6.6.1, as the difference of total energies with and without a core hole, corrected on a surface for the hole's periodic images. Each functional takes the same structure, which r²SCAN+rVV10 in our DFT code relaxed, mostly from a learned potential's proposal. Each element's binding energies are tied to one measured line, so the functionals' agreement on their size shows little, and it's their changes between members that test them. The runs have a frozen core, and on our test molecules r²SCAN's 2p shifts of Al, Si, P and S were on average 6 to 7% larger than all-electron PySCF's, by up to 0.6 eV, and some metals' were off by as large a share or more. A small shift whose initial- and final-state parts nearly cancel can be off by a larger one. A member with unlike atoms of an element gives the sort that its note names. Unless the quantity names an element, that atom can be of another element from one member to the next, as the one that binds comes first. Outside metals each face has its own zero, its vacuum level, so a change of binding energy between faces includes that of their potentials, and spectra wouldn't show it as it stands. Members can differ in their site and coverage, and their own records have the known errors."], "members": [{"member": "GaMe3", "note": "1s of C in CH3, bonded to 3 H, and to Ir of the surface; its sort is unchecked against measurements", "r²SCAN": 282.62, "RPBE": 282.76, "PBEsol": 282.79}, {"member": "InMe3", "note": "1s of C in CH3, bonded to 3 H, and to Ir of the surface; its sort is unchecked against measurements", "r²SCAN": 282.78, "RPBE": 282.91, "PBEsol": 282.94}], "agreement": {"margin": 0.1, "all methods": {"on_each_member's_sign": {"agree": 2, "disagree": 0}, "on_each_pair's_order": {"agree": 1, "disagree": 0}}, "RPBE against r²SCAN": {"on_each_member's_sign": {"agree": 2, "disagree": 0}, "on_each_pair's_order": {"agree": 1, "disagree": 0}, "mean_difference": 0.135, "mean_absolute_difference_as_percent_of_the_mean_size": 0.0, "mean_absolute_difference_in_changes_between_members_as_percent_of_their_mean_size": 6.2}, "PBEsol against r²SCAN": {"on_each_member's_sign": {"agree": 2, "disagree": 0}, "on_each_pair's_order": {"agree": 1, "disagree": 0}, "mean_difference": 0.165, "mean_absolute_difference_as_percent_of_the_mean_size": 0.1, "mean_absolute_difference_in_changes_between_members_as_percent_of_their_mean_size": 6.2}}}, {"quantity": "shift from the substrate's own line, of a surface atom that the species has changed, in eV", "methods_and_checks": ["Plane-wave PAW DFT in VASP 6.6.1, as the difference of total energies with and without a core hole, corrected on a surface for the hole's periodic images. Each functional takes the same structure, which r²SCAN+rVV10 in our DFT code relaxed, mostly from a learned potential's proposal. Each element's binding energies are tied to one measured line, so the functionals' agreement on their size shows little, and it's their changes between members that test them. The runs have a frozen core, and on our test molecules r²SCAN's 2p shifts of Al, Si, P and S were on average 6 to 7% larger than all-electron PySCF's, by up to 0.6 eV, and some metals' were off by as large a share or more. A small shift whose initial- and final-state parts nearly cancel can be off by a larger one. A member with unlike atoms of an element gives the sort that its note names. Unless the quantity names an element, that atom can be of another element from one member to the next, as the one that binds comes first. Outside metals each face has its own zero, its vacuum level, so a change of binding energy between faces includes that of their potentials, and spectra wouldn't show it as it stands. Members can differ in their site and coverage, and their own records have the known errors."], "members": [{"member": "GaMe3", "note": "4f7/2 of surface Ir bonded to 9 Ir, and to C of the species; its sort is unchecked against measurements", "r²SCAN": -0.44, "RPBE": -0.42, "PBEsol": -0.42}, {"member": "InMe3", "note": "4f7/2 of surface Ir bonded to 9 Ir, and to C of the species; its sort is unchecked against measurements", "r²SCAN": -0.44, "RPBE": -0.42, "PBEsol": -0.42}], "agreement": {"margin": 0.1, "all methods": {"on_each_member's_sign": {"agree": 2, "disagree": 0}, "on_each_pair's_order": {"agree": 0, "disagree": 0, "too_close_to_tell": 1}}, "RPBE against r²SCAN": {"on_each_member's_sign": {"agree": 2, "disagree": 0}, "on_each_pair's_order": {"agree": 0, "disagree": 0, "too_close_to_tell": 1}, "mean_difference": 0.02, "mean_absolute_difference_as_percent_of_the_mean_size": 4.5, "mean_absolute_difference_in_changes_between_members_as_percent_of_their_mean_size": null}, "PBEsol against r²SCAN": {"on_each_member's_sign": {"agree": 2, "disagree": 0}, "on_each_pair's_order": {"agree": 0, "disagree": 0, "too_close_to_tell": 1}, "mean_difference": 0.02, "mean_absolute_difference_as_percent_of_the_mean_size": 4.5, "mean_absolute_difference_in_changes_between_members_as_percent_of_their_mean_size": null}}}]}